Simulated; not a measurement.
{"fragment": "Si3H8", "formula": "Si3H8", "covered_by": "F*, 18 in the cell, or 14.5 a nm²", "face": "tetragonal WSi₂(112)", "about": "Part of a network of reactions for the thermal atomic layer deposition of WSi2 on itself. The slab was cut from the crystal at rev-vdW-DF2's lattice (a = 3.226, c = 7.858 Å), and is 8.4 Å thick, with its lowest 57% of atoms held and Si outermost. In rev-vdW-DF2 it had the lowest surface energy of 19 endings of 9 low-index faces that aren't polar, each in its smallest cell, at chemical potentials midway between those of the film's equilibria with its two neighbouring solids. In rev-vdW-DF2's tests of this slab with Cl, CO and an adatom, a finer k-mesh than the energies' moved an energy of adsorption by up to 0.005 eV (0.3%), a wider cell (where the site was the same) by 0.04 eV (2.4%), and more held layers by 0.09 eV (5.5%), where the percentages are of those energies' mean size. Its outer atoms shift off their symmetric places, in patterns that lie within 0.02 eV a cell of one another. The film is taken to be this form of the crystal, though it may grow in another, or be amorphous.", "method": "Plane-wave PAW DFT in our DFT code. rev-vdW-DF2 made the structures and vibrations, from starts that learned potentials proposed, and r²SCAN+rVV10, optB88-vdW and RPBE are single points on those structures. optB88-vdW is close kin to rev-vdW-DF2, so their agreement shows little. RPBE has no dispersion, so it binds large fragments too weakly, to the slab and to each other. A star marks what is adsorbed. Energies are electronic, with no zero-point energy unless they say so. PET-MAD ran with D3 dispersion. The slab is W24Si60, with its lowest 48 atoms held, in a cell of 1.24 nm² by 27.5 Å, with a dipole correction. Its k-mesh is 2×2 shifted for structures and 3×3 for energies, which are extrapolated from a Gaussian smearing of 0.2 eV. Each energy had a search for lower electronic states. rev-vdW-DF2's also tested for a magnet, and the other methods have spin only where it found one. In a bond or a structure the slab's atoms are marked (s) and the layer's (l), and z is from the slab's highest atom under the layer alone. Atoms count as bonded within 1.22 times the sum of their covalent radii plus 0.1 Å, and hollows of different stacking aren't told apart. Wavenumbers are with the slab held still, so by the reduced mass the stretch of a bond to one of its atoms is too low, by up to about half where that atom is much the lighter. The layer is held still too, so the stretch of a heavy atom's bond to one of its light atoms can be several times too low. The layer's copies are spectators, and whatever the equation names is added to them. Every structure has that same count, which stay whole on the slab but are arranged anew, and its energy is taken against the layer alone, as its own search arranged it, which needn't be the lowest way. What is added can squeeze the spectators into the rest of a small cell, which can cost more than on a wide face at this coverage. Only a metal atom that is added, bare or in a complex, may bond to spectators, and not if one of its ligands is their like. Any other bond to one counts as another species, and so as another step. Whether such a layer would form, or last at a process's temperature, isn't tested here.", "the_layer_alone_in_rev-vdW-DF2": {"copies_by_their_bonds": {"F to 1 Si": 12, "F to 1 Si and 1 W": 4, "F to 2 Si": 2}, "it_rebuilds_the_face": "It moves atoms of the slab by up to about 1.5 Å."}, "known_errors": ["Against 9 binding energies of H, O and small molecules on Ru, Rh and Ir, derived from measurements, the mean absolute error was 0.33 eV (29% of the mean size) in rev-vdW-DF2, 0.49 (43%) in r²SCAN+rVV10, 0.33 (29%) in optB88-vdW and 0.29 (25%) in RPBE. In rev-vdW-DF2, all of them were too strong. RPBE's error is mostly that of NH₃ and two alkanes, which it binds too weakly or not at all. In rev-vdW-DF2, 7 differences between them of over 0.2 eV (0.61 on average) were 25% off, and 100% had the right sign. So rev-vdW-DF2 missed our pass mark (0.2 eV and 25%, with differences under 50% off and 85% right in sign). Trends between faces are barely tested. No measured case had a halogen, a precursor or a large ligand, or was on Mo or a compound.", "That check is of clean faces. Among spectators only two values were checked, water's binding among O on Ru and CO's barrier to burning among O on Rh (with 0.44 of a layer, against the measured 0.5), and the mean absolute error was 0.18 eV (20% of the mean size) in rev-vdW-DF2, 0.33 (37%) in r²SCAN+rVV10, 0.18 (21%) in optB88-vdW and 0.27 (30%) in RPBE. These are too few for a pass.", "A lower arrangement may exist. A fragment that is no step's reactant has seldom had such a start.", "Of 161 random states and tops on covered faces, a search twice as long from another seed found one lower by over 0.1 eV for 29 (18%), by 1.12 eV at most, and only a higher one for 25. It found one for 1 of the 2 that had none.", "In 14 random cases with no spin in the narrower cells, VASP's r²SCAN+rVV10 gave the saddles' heights over their two ends within 0.008 eV of this program's on average (1.0% of their mean size), and 0.04 eV at worst."], "search": "The learned potential PET-MAD relaxed 112 starts, and then 64 changes to the lowest. The starts brought the free molecule down onto the layer or into a hole in it, or took its poses from the clean face, so a lower form may lie behind a barrier. Some were set aside, as one of the slab's atoms left its site (11 starts); it broke up (1 start). Another learned potential relaxed the lowest again. DFT relaxed 5 of the proposed structures.", "reaction": "Si3H8(g) → Si3H8*", "its_energy_eV": {"covered": {"rev-vdW-DF2": -0.38, "r²SCAN+rVV10": -0.41, "optB88-vdW": -0.56, "RPBE": 0.3, "range": "0.86 eV, 208% of their mean size (0.18 eV without RPBE)", "signs": "differ, but only by RPBE's"}, "clean": {"rev-vdW-DF2": -0.54, "r²SCAN+rVV10": -0.52, "optB88-vdW": -0.64, "RPBE": 0.28}}, "rise_from_the_clean_face_eV": {"rev-vdW-DF2": 0.17, "r²SCAN+rVV10": 0.11, "optB88-vdW": 0.08, "RPBE": 0.02, "range": "0.15 eV, of values near zero (0.09 eV without RPBE)", "signs": "too near zero to tell"}, "in_rev-vdW-DF2": {"bonded": "it lies clear of the slab", "bonded_on_the_clean_face": "no bond to the slab", "bonds_to_the_slab_Å": "none, and the nearest contact is 3.41 Å", "own_bonds_Å": {"Si1–H2": 1.49, "Si1–H3": 1.49, "Si1–H4": 1.49, "Si1–Si5": 2.35, "Si5–H6": 1.5, "Si5–H7": 1.5, "Si5–Si8": 2.36, "Si8–H9": 1.5, "Si8–H10": 1.49, "Si8–H11": 1.49}, "bader_charge_e": 0.06, "bader_charges_e": {"Si1": 1.98, "Si5": 1.25, "Si8": 1.95}, "work_function_eV": {"the_layer_alone": 6.47, "with_it": 6.41}, "wavenumbers_cm-1": "27 33 37 51 69 91 105 127 173 342 373 438 442 460 545 568 684 696 844 862 905 915 918 920 923 2123 2133 2144 2149 2154 2157 2160 2167", "to_the_nearest_spectators_Å": ["H7–F(l) 2.72", "H7–F(l) 2.91", "H3–F(l) 3.04"], "structure_Å": "Si1 0.00 0.00 4.14; H2 1.06 -1.05 4.25; H3 -1.09 -0.50 3.25; H4 -0.57 0.26 5.49; Si5 0.90 1.99 3.29; H6 2.07 2.41 4.12; H7 1.42 1.75 1.90; Si8 -0.68 3.75 3.24; H9 -1.03 4.13 1.84; H10 -1.93 3.35 3.94; H11 -0.12 4.97 3.91; F(l) 0.37 0.28 -0.13; F(l) 4.22 1.58 1.09; F(l) -1.11 -1.74 0.47"}, "notes_on_the_results": {"doubts": ["Si3H8*, with the layer, moves an atom of the slab by about 1.49 Å, so it doesn't simply lie on the face as that was cut."]}, "run_times": ["a search for a fragment's layers with the learned potential PET-MAD (113 atoms): 4,293 s on 16 vCPUs (AMD EPYC).", "anneals by molecular dynamics, and relaxations with a learned potential, and not DFT (102 atoms): 101 s on one shared H100.", "relaxations with a learned potential, and not DFT, 2 runs (102 to 113 atoms): 2 s each on one shared H100.", "rev-vdW-DF2 relaxation of a slab in our DFT code, 10 runs (102 to 113 atoms): 70 to 361 s each on 16 vCPUs (AMD EPYC).", "rev-vdW-DF2 single point on a slab in our DFT code, with a search for lower electronic states, 6 runs (102 to 113 atoms): 28 to 355 s each on 16 vCPUs (AMD EPYC, Intel Xeon).", "a search for a fragment's poses with the learned potential PET-MAD (95 atoms): 637 s on 16 vCPUs (AMD EPYC).", "a search for a fragment's poses among spectators with the learned potential PET-MAD (113 atoms): 1,012 s on 16 vCPUs (AMD EPYC).", "r²SCAN+rVV10 single point on a slab in our DFT code, with a search for lower electronic states, 3 runs (102 to 113 atoms): 134 to 343 s each on 16 vCPUs (AMD EPYC, Intel Xeon).", "optB88-vdW single point on a slab in our DFT code, with a search for lower electronic states, 3 runs (102 to 113 atoms): 49 to 79 s each on 16 vCPUs (Intel Xeon).", "RPBE single point on a slab in our DFT code, with a search for lower electronic states, 3 runs (102 to 113 atoms): 35 to 115 s each on 16 vCPUs (AMD EPYC, Intel Xeon).", "rev-vdW-DF2 force constants of an adsorbate by finite differences in our DFT code, 2 runs (113 atoms): 418 to 852 s each on 16 vCPUs (AMD EPYC, Intel Xeon)."]}